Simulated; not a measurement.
{"formula": "AcAgCl4", "space_group": "C2/m", "property": "Bader charges", "method": {"name": "r²SCAN+rVV10, with Bader's analysis of the density", "program": "our DFT code", "known_error": "In our tests on over 100 crystals, our DFT code's and VASP's mean charges of an element differed by 0.01 e in the median, and by about 0.3 e at most, in perchlorates, where our DFT code's match a calculation with all the electrons."}, "notes": ["A Bader charge is not an oxidation state: in a salt it's usually smaller, and in an alloy it also counts how the atoms share the space.", "Our own script averages the atoms' charges, and gives any maximum of the density on a bond between two like atoms of a non-metal or metalloid to those atoms.", "The values leave out spin–orbit coupling.", "The remaining notes are on the crystal's structure and ground state.", "r²SCAN+rVV10 puts Cu's and Ag's filled d levels too high, so such a compound's gap is typically 1 to 2 eV too narrow, and can close."], "structure": {"cell": {"a": 6.978, "b": 6.951, "c": 6.838, "beta": 99.74}, "sites": [["Ag", "2a", 0, 0, 0], ["Ac", "2d", 0, 0.5, 0.5], ["Cl", "8j", 0.2088, 0.2521, 0.2463]], "relaxed_in": "r²SCAN+rVV10", "starting_structure": "a calculated one from the Alexandria database"}, "values": {"mean_charges_e": {"Ag": 0.65, "Ac": 2.28, "Cl": -0.73}, "mean_basin_volumes_Å3": {"Ag": 20.7, "Ac": 23.7, "Cl": 29.1}}, "ground_state": {"method": "r²SCAN+rVV10", "program": "our DFT code", "energy_above_hull_meV_per_atom": 89, "magnetic_order": "none"}, "run_times": {"this_property": ["Our DFT code, r²SCAN+rVV10 single point with Bader charges (6 atoms, 252 k-points): 13 s on 4 vCPUs (AMD EPYC)."]}}